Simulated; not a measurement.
{"formula": "AlNbO4", "space_group": "I4_1md", "property": "band gap", "method": {"name": "HSE06, without phonons or spin–orbit coupling, but for the values that name the coupling", "program": "dft", "known_error": "In our tests on 25 oxides of early transition metals to which it gave 2 to 4 eV, HSE06 missed the measured gap, mostly an edge of absorption, by 0.4 eV on average, and was usually too wide."}, "structure": {"cell": {"a": 6.467, "c": 5.918}, "sites": [["Al", "4a", 0, 0, 0], ["Nb", "4a", 0, 0, 0.489], ["O", "8b", 0, 0.1945, 0.7653], ["O", "8b", 0, 0.1995, 0.2496]], "relaxed_in": "r²SCAN", "starting_structure": "a calculated one from the Alexandria database"}, "values": {"band_gap_eV": 3.67, "gap_type": "direct", "valence_top_at": "Γ", "conduction_bottom_at": "Γ", "least_direct_gap_eV": 3.67, "band_gap_with_spin_orbit_eV": 3.66}, "ground_state": {"method": "r²SCAN", "program": "dft", "energy_above_hull_meV_per_atom": 58, "band_gap_eV": 2.6, "magnetic_order": "none"}, "notes_on_the_results": {"notes": ["The gap with spin–orbit coupling is HSE06's, less the 0.01 eV that the coupling takes from the gap in r²SCAN on this structure.", "The remaining notes are on the crystal's structure and ground state.", "The crystal lies 58 meV per atom above another structure of this formula, one from the Materials Project in space group C2/m."]}, "run_times": {"this_property": ["HSE06 single point with band energies (12 atoms, 5×5×5 k-mesh, bands at 2 k-points): 11 s on 16 vCPUs (AMD EPYC).", "r²SCAN+SOC single point with band energies (12 atoms, 72 k-points, with a search for the band edges over many further k-points): 27 s on 16 vCPUs (Intel Xeon).", "Together these used 10 vCPU-minutes.", "Of these, the runs added for a study of the band edges with spin–orbit coupling (methods run: r²SCAN+SOC) used 7.2 vCPU-minutes.", "A calculation may also rest on runs that weren't added for it."]}}